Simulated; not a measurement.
{"property": "core-level binding energies and their shifts (XPS)", "surface": "α-cristobalite SiO₂(101) with 4.9 single silanols per nm²", "species": "What this step leaves on the surface.", "step": "Co-reactant's ligand exchange, on α-cristobalite SiO₂(101) with 4.9 single silanols per nm²: first Ta(NMe₂)₅ binds at O–H and loses NMe₂ as HNMe₂; and in this step H₂O replaces the grafted group's NMe₂ with OH, releasing HNMe₂", "equation": "O–Ta(NMe₂)₄* + H₂O → O–Ta(NMe₂)₃(OH)* + HNMe₂", "notation": "A star marks what is bound to the surface. The atoms before a grafted atom count the surface's hydrogens that its ligands have taken, and it may be bonded to more. NMe₂ is dimethylamido.", "molecules": ["Ta(NMe₂)₅, pentakis(dimethylamido)tantalum (PDMAT)", "H₂O, water", "HNMe₂, dimethylamine"], "structure_from": "r²SCAN+rVV10 in our DFT code relaxed it, after a search with a learned potential. In that functional the step's energy is -0.67 eV, where a negative one is downhill. That doesn't show that the step occurs, and the product may have lower forms.", "series": ["Core levels after a step on several surfaces: first Ta(NMe₂)₅ binds at X–H and loses NMe₂ as HNMe₂; and in this step H₂O replaces the grafted group's NMe₂ with OH, releasing HNMe₂, changing the surface", "Core levels after a step on α-cristobalite SiO₂(101) with 4.9 single silanols per nm²: first M(NMe₂)₅ binds at O–H and loses NMe₂ as HNMe₂; and in this step H₂O replaces the grafted group's NMe₂ with OH, releasing HNMe₂, changing the central atom M", "Core levels after a step on α-cristobalite SiO₂(101) with 4.9 single silanols per nm²: first TaL₅ binds at O–H and loses L as HL; and in this step H₂O replaces the grafted group's L with OH, releasing HL, changing the ligand L", "Core levels after a step on α-cristobalite SiO₂(101) with 4.9 single silanols per nm²: first a precursor of Ta binds at O–H and loses NMe₂ as HNMe₂; and in this step H₂O replaces the grafted group's NMe₂ with OH, releasing HNMe₂, changing the rest of the precursor", "Core levels after a step on α-cristobalite SiO₂(101) with 4.9 single silanols per nm²: first Ta(NMe₂)₅ binds at O–H and loses NMe₂ as HNMe₂; and in this step HY replaces the grafted group's NMe₂ with Y, releasing HNMe₂, changing the molecule HY", "Core levels after a step on α-cristobalite SiO₂(101) with 4.9 single silanols per nm²: H₂O replaces one NMe₂ of grafted Ta(NMe₂)₅ after another, changing the number of ligands already replaced"], "slab": "The slab was cut from the bulk crystal, with two sheets of tetrahedra. Its lowest layers are held at the bulk's places, and their cut bonds are capped with H. Its top was annealed with the learned potential PET-MAD-S 1.6, and r²SCAN+rVV10 then chose among several forms. Here its cell has 65 O, 32 Si, 34 H, Ta, 6 C and 3 N in all, on 1.63 nm², which makes 0.61 of the added species per nm².", "definition": "A binding energy is the energy that takes one electron out of that atom's core shell, with the other electrons relaxed and the nuclei held, as in the main line of an X-ray photoelectron spectrum (XPS). It counts from the clean face's vacuum level, with the substrate's own lines held where they are on the clean face, as spectra are aligned in practice. A measured spectrum counts from the sample's Fermi level, and so lies several eV lower, so it's the distances between the lines here, the substrate's included, that compare with one. A shift is this line less the other, so that a positive one is a higher binding energy. Its initial-state part is the change in the depth of the shell's Kohn–Sham level without a hole, and its final-state part is the rest, which is negative where the hole is better screened. Satellites, multiplets and vibrations are left out.", "method": "Plane-wave PAW DFT in VASP 6.6.1, in r²SCAN, HSE06 and PBEsol, all on that one structure, with a cutoff of 450 eV, real-space projectors, Gaussian smearing of 0.05 eV, the Γ point, and the Coulomb kernel cut off across the vacuum. The PAW files are O, Si_GW, H, Ta_pv, C and N_GW. Each energy is the difference of two self-consistent total energies, with and without the hole (ΔSCF). The hole is spherical and has no spin, and the rest of the core is frozen. The runs have no spin. The electron leaves the slab. Our own classical correction turns the thin slab, with a hole in every cell, into a thick solid with one hole. It treats the hole as a charge in a layered dielectric (after Komsa and Pasquarello, Phys. Rev. Lett. 110, 095505, 2013), whose permittivity is the slab's own answer to a field in r²SCAN. With a hole the bands' fillings are held, with few or no empty bands, so VASP's warnings of too few bands and of their order are expected. The energy is minimised until a step gains under 3 meV, or for at most 16 steps (twice, if those still gain over 30), in PBEsol from the ground state's orbitals, and then in each other functional from the last one's. That aims at the state which grows out of the ground state, though where the hole pulls an empty level down, electrons can drift into it. Charges are Bader's, from critic2, and count the hole's own. They're only a rough guide to a shift, since a hole makes its atom's basin swell, and the border between two atoms of one element moves easily. So a species' gain of Bader electrons overstates what the hole draws from the slab, most of all where its atom is bonded to the surface. A bond here is a distance within about 0.4 Å of the sum of two covalent radii.", "scale": "The calculation gives only differences, so each functional is made to match one measured line of each element, which no shift depends on: Ta 4f7/2 at 21.6 eV from the Fermi level in tantalum (as given by the X-Ray Data Booklet), with HSE06 made to match r²SCAN on TaCl5 gas instead; O 1s at 539.9 eV in H2O gas (as given by Ozaki et al., 2016); N 1s at 405.52 eV in NH3 gas (as given by Jana and Herbert, 2023); C 1s at 290.84 eV in CH4 gas (as given by Wang and Chong, 2025); Si 2p3/2 at 107.1 eV in SiH4 gas (our estimate from the 107.3 eV that Ozaki et al., 2016 give for Si 2p, which we take for the doublet's centre). ", "known_errors": "Our lab check was on OH, water and small molecules on oxides, half of them on TiO₂. r²SCAN missed 14 measured shifts between two lines of one element in one sample by 0.30 eV on average, or 11% of their mean size (HSE06 by 0.31 eV and PBEsol by 0.29 eV), and by 1.1 at most, and had the right sign in 14 of the 14 of 0.2 eV or more. It missed 4 distances between lines of unlike elements by 0.34 eV on average, or 0.16% (HSE06 by 0.26 eV and PBEsol by 0.53 eV), and by 0.5 at most. That met our own marks. It had no case like this one, with such a species on this sort of substrate, so these values' errors may be larger. A transition metal's own line in a compound is less sure: r²SCAN missed 6 measured shifts of Ti, Cr, Fe and Co between gases by 0.45 eV on average, or 18% (HSE06 by 0.30 eV). The scale of Ta is set in a metallic crystal, and carries over to other materials less well. On such scales r²SCAN's binding energies of gases were off from measurements by -0.1 to +0.1 eV for Sn, -1.2 to -0.3 eV for Ti, -1.1 to -0.3 eV for Cr, +0.3 to +0.4 eV for Fe and +0.2 to +0.9 eV for Co (at most 0.3%), and no other element was tested. A distance between such a line and another element's has that error too, and shifts between like compounds should be surer. On the molecules by which we chose the PAW files, r²SCAN's shifts differed on average from those of all-electron PySCF, whose whole core relaxes, by 0.19 eV for Ta (6%; 3 molecules; 0.07 eV in the final-state part alone), 0.03 eV for O (2%; 8 molecules; 0.05 eV in the final-state part alone), 0.04 eV for N (1%; 8 molecules; 0.02 eV in the final-state part alone), 0.05 eV for C (1%; 10 molecules; 0.03 eV in the final-state part alone) and 0.18 eV for Si (7%; 6 molecules; 0.11 eV in the final-state part alone). In tests on a few insulators and semiconductors, a line moved by 0.03 eV on average and 0.16 at most with the holes twice as far apart, at the same coverage (21 holes, in PBEsol); by 0.03 eV on average and 0.10 at most with a thicker slab (9 holes, in PBEsol); by 0.01 eV on average and 0.08 at most with a finer k-mesh (15 holes, in PBEsol); by 0.03 eV on average and 0.13 at most with a cutoff of 600 eV and exact projectors (9 holes, in r²SCAN). Between our thin slabs of one compound, the distance of the substrate's own lines from each other varies by up to about 0.4 eV (0.7 in SrTiO₃). No shift of a surface species from a free molecule was checked against measurements, and such a one also has the error of the face's vacuum level. The lines are for this coverage, and include the field of the species in the other cells. In three PBEsol tests outside metals, a quarter of the coverage moved a line by 0.14 to 0.37 eV, or 14 to 27% of the species' change to the vacuum level. A line also depends on its structure: bonds 0.02 Å shorter moved one molecule's Hf 4f by 0.22 eV.", "substrate": {"about": "Its own lines are of a hole on one atom near the clean slab's middle, which is only 4 Å under its outermost atoms, moved by their initial-state shifts to the mean of that element's atoms there.", "binding_energy_eV": {"Si 2p3/2": {"r²SCAN": 108.64, "HSE06": 108.69, "PBEsol": 108.4}, "O 1s": {"r²SCAN": 537.97, "HSE06": 537.95, "PBEsol": 537.94}}, "electronic_permittivity_in_the_slab's_middle_in_r²SCAN": 2.2, "change_of_the_vacuum_level_from_the_clean_face's_in_r²SCAN_eV": -0.84}, "lines": [{"line": "Ta 4f7/2", "atom": "Ta1", "which_is": "Ta in C6H19N3OTa, bonded to 3 N and O, and to O of the surface", "atoms_like_it_with_itself": 1, "bond_lengths_ang": {"N": [1.94, 1.98, 2.0], "O": [2.09], "surface O": [1.96]}, "height_over_the_clean_face's_outermost_heavy_atom_ang": 1.9, "binding_energy_eV": {"r²SCAN": 30.75, "HSE06": 30.72, "PBEsol": 30.23}, "shifts": [{"from": "free Ta(NMe2)5's Ta bonded to 5 N", "eV": {"r²SCAN": 1.37, "HSE06": 1.38, "PBEsol": 1.33}, "initial-state_part_in_r²SCAN_eV": 1.65, "final-state_part_in_r²SCAN_eV": -0.28}], "in_r²SCAN": {"bader_charge_without_and_with_the_hole_e": [2.64, 2.4], "species'_gain_of_bader_electrons_with_the_hole": 0.2, "correction_for_the_hole's_images_already_included_eV": 2.3}}, {"line": "O 1s", "atom": "O2", "which_is": "O in C6H19N3OTa, bonded to H and Ta", "atoms_like_it_with_itself": 1, "bond_lengths_ang": {"H": [0.97], "Ta": [2.09]}, "hydrogen_bonds": ["accepted from O, 1.67 Å from the H", "accepted from O, 1.77 Å from the H", "donated to O, 1.90 Å from the H"], "height_over_the_clean_face's_outermost_heavy_atom_ang": 0.8, "binding_energy_eV": {"r²SCAN": 536.82, "HSE06": 536.82, "PBEsol": 536.86}, "shifts": [{"from": "the substrate's own line", "eV": {"r²SCAN": -1.15, "HSE06": -1.13, "PBEsol": -1.08}, "initial-state_part_in_r²SCAN_eV": -0.55, "final-state_part_in_r²SCAN_eV": -0.6}, {"from": "free H2O's O bonded to 2 H", "eV": {"r²SCAN": -3.08, "HSE06": -3.08, "PBEsol": -3.04}, "initial-state_part_in_r²SCAN_eV": 0.04, "final-state_part_in_r²SCAN_eV": -3.12}], "in_r²SCAN": {"bader_charge_without_and_with_the_hole_e": [-1.34, -0.84], "species'_gain_of_bader_electrons_with_the_hole": 0.15, "correction_for_the_hole's_images_already_included_eV": 2.2}}, {"line": "N 1s", "atom": "N3", "which_is": "N in C6H19N3OTa, bonded to 2 C and Ta", "atoms_like_it_with_itself": 1, "bond_lengths_ang": {"C": [1.45, 1.46], "Ta": [2.0]}, "height_over_the_clean_face's_outermost_heavy_atom_ang": 2.5, "binding_energy_eV": {"r²SCAN": 403.6, "HSE06": 403.66, "PBEsol": 403.78}, "shifts": [{"from": "free Ta(NMe2)5's N bonded to 2 C and Ta (the mean of 5 such atoms, at 402.88 eV in r²SCAN, which lie from 402.74 to 403.32)", "eV": {"r²SCAN": 0.72, "HSE06": 0.72, "PBEsol": 0.72}, "initial-state_part_in_r²SCAN_eV": 1.23, "final-state_part_in_r²SCAN_eV": -0.51}], "in_r²SCAN": {"bader_charge_without_and_with_the_hole_e": [-1.24, -1.18], "species'_gain_of_bader_electrons_with_the_hole": 0.11, "correction_for_the_hole's_images_already_included_eV": 2.31}}, {"line": "N 1s", "atom": "N4", "which_is": "N in C6H19N3OTa, bonded to 2 C and Ta", "atoms_like_it_with_itself": 2, "bond_lengths_ang": {"C": [1.46, 1.46], "Ta": [1.98]}, "height_over_the_clean_face's_outermost_heavy_atom_ang": 3.1, "binding_energy_eV": {"r²SCAN": 404.03, "HSE06": 404.09, "PBEsol": 404.17}, "shifts": [{"from": "free Ta(NMe2)5's N bonded to 2 C and Ta (the mean of 5 such atoms, at 402.88 eV in r²SCAN, which lie from 402.74 to 403.32)", "eV": {"r²SCAN": 1.15, "HSE06": 1.15, "PBEsol": 1.12}, "initial-state_part_in_r²SCAN_eV": 1.6, "final-state_part_in_r²SCAN_eV": -0.45}], "in_r²SCAN": {"bader_charge_without_and_with_the_hole_e": [-1.25, -1.18], "species'_gain_of_bader_electrons_with_the_hole": 0.12, "range_of_the_like_atoms'_initial-state_shifts_from_this_one_eV": [0.0, 0.06], "correction_for_the_hole's_images_already_included_eV": 2.34}}, {"line": "C 1s", "atom": "C5", "which_is": "C in C6H19N3OTa, bonded to 3 H and N", "atoms_like_it_with_itself": 6, "bond_lengths_ang": {"H": [1.09, 1.1, 1.1], "N": [1.45]}, "height_over_the_clean_face's_outermost_heavy_atom_ang": 3.5, "binding_energy_eV": {"r²SCAN": 291.26, "HSE06": 291.29, "PBEsol": 291.23}, "shifts": [{"from": "free Ta(NMe2)5's C bonded to 3 H and N", "eV": {"r²SCAN": 0.59, "HSE06": 0.6, "PBEsol": 0.58}, "initial-state_part_in_r²SCAN_eV": 1.0, "final-state_part_in_r²SCAN_eV": -0.41}], "in_r²SCAN": {"bader_charge_without_and_with_the_hole_e": [0.35, -0.75], "species'_gain_of_bader_electrons_with_the_hole": 0.09, "range_of_the_like_atoms'_initial-state_shifts_from_this_one_eV": [-0.25, 0.25], "correction_for_the_hole's_images_already_included_eV": 2.37}}, {"line": "O 1s", "atom": "O6", "which_is": "surface O bonded to Si, and to Ta of the species", "atoms_like_it_with_itself": 1, "bond_lengths_ang": {"Si": [1.6], "species Ta": [1.96]}, "height_over_the_clean_face's_outermost_heavy_atom_ang": 0.1, "binding_energy_eV": {"r²SCAN": 536.69, "HSE06": 536.69, "PBEsol": 536.73}, "shifts": [{"from": "the substrate's own line", "eV": {"r²SCAN": -1.28, "HSE06": -1.26, "PBEsol": -1.21}, "initial-state_part_in_r²SCAN_eV": -0.54, "final-state_part_in_r²SCAN_eV": -0.74}], "in_r²SCAN": {"bader_charge_without_and_with_the_hole_e": [-1.45, -0.84], "correction_for_the_hole's_images_already_included_eV": 2.17}}], "agreement_of_the_functionals": {"shifts_whose_sign_they_agree_on": 7, "shifts_whose_sign_they_disagree_on": 0, "their_mean_span": "0.04 eV, or 3% of the shifts' mean size"}, "clean_face's_top_atoms'_binding_energies_in_r²SCAN_eV": ["O bonded to H and Si, 0.3 Å deep: 538.52", "O bonded to 2 Si, 1.3 Å deep: 538.13", "O bonded to 2 Si, 1.9 Å deep: 538.04", "O bonded to 2 Si, 2.9 Å deep: 537.98"], "structure": {"about": "In Å, with z along the outward normal. The atoms with lines are numbered, and the rest of the species and the slab's nearest atoms follow.", "cell_ang": [[12.857, 0.0, 0.0], [-2.052, 12.692, 0.0], [0.0, 0.0, 24.0]], "atoms": ["Ta1 0.00 0.00 0.00", "O2 -1.40 1.15 -1.04", "N3 1.57 -1.04 0.66", "N4 0.24 1.50 1.27", "C5 1.58 -2.11 1.64", "O6 0.83 -0.07 -1.78", "C 2.93 -0.78 0.20", "H 0.57 -2.33 1.98", "H 2.19 -1.84 2.51", "H 2.01 -3.03 1.22", "H 3.56 -0.46 1.04", "H 2.94 0.00 -0.56", "H 3.38 -1.68 -0.23", "C 1.25 1.55 2.32", "C -0.42 2.81 1.20", "H 1.76 0.60 2.42", "H 0.78 1.81 3.28", "H 2.00 2.33 2.11", "H 0.30 3.59 0.95", "H -1.22 2.81 0.47", "H -0.84 3.05 2.18", "C -2.32 -1.05 1.75", "N -1.35 -1.22 0.69", "C -1.50 -2.47 -0.04", "H -2.16 -0.10 2.27", "H -3.34 -1.05 1.33", "H -2.25 -1.87 2.47", "H -1.32 -3.32 0.62", "H -2.50 -2.55 -0.47", "H -0.77 -2.53 -0.86", "H -0.98 1.48 -1.85", "Si 1.05 0.57 -3.22", "H -2.46 0.05 -1.68", "H -2.61 2.40 -1.36", "O -0.28 1.44 -3.61", "O 1.00 -3.71 -2.10", "O -3.08 -0.62 -2.08", "O 4.37 -3.42 -1.83", "O 2.31 1.57 -3.16", "O 1.22 -0.56 -4.36", "O -3.17 3.11 -1.75", "H 1.89 -3.45 -1.81", "Si -1.51 1.35 -4.67", "O -2.52 2.55 -4.29", "O -2.06 -2.53 -3.66", "Si -2.77 3.73 -3.20", "H 4.61 -4.35 -1.77", "O 3.38 -1.80 -3.59", "O -2.25 -0.07 -4.57", "Si -2.94 -1.17 -3.58", "Si 4.69 -2.68 -3.25", "O -1.48 4.70 -3.14"]}, "run_times": ["the ground state of a slab in VASP, in PBEsol and then r²SCAN and then HSE06, with its answer to a field (141 atoms): 2,479 s on 16 vCPUs (Intel Xeon).", "a core hole of a slab in VASP, in PBEsol and then r²SCAN and then HSE06, 6 runs (141 atoms): 899 to 1,184 s each on 16 vCPUs (AMD EPYC, Intel Xeon)."]}